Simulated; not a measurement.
{"material": "amorphous Zr₇₉Si₂₁", "nominal_atomic_percent": {"Si": 21.0, "Zr": 79.0}, "how_its_cells_were_made": "The learned potential PET-MAD-S 1.6 cooled 6 melts of about 100 atoms (starting temperature 2400 to 2600 K) at 26 to 28 K/ps, with its pressure corrected to DFT's, to 45% of their starting temperature, and then to 300 K in a few ps. VASP, in r²SCAN at one k-point, without spin, then relaxed each glass's atoms and volume at 0 K. So fast a quench leaves more disorder than a real glass has, and the composition may really crystallise or unmix.", "cells": 6, "density": {"method": "The volume that VASP's r²SCAN gave after the learned potential's quench.", "known_error": "Against 31 measured amorphous metals it was 3% high on average, and its root-mean-square error in a change was 9%.", "g_per_cm3": 6.11}, "resistivity": {"method": "Calculated by the Kubo–Greenwood formula, in r²SCAN without spin, by our plane-wave PAW DFT code, at 500 eV on a shifted 3×3×3 mesh. The formula's delta function is broadened to a half-width of 0.1 eV at 1/e of its height. The cells' conductivities are averaged over the axes and then over the cells. The structure is VASP's relaxed one, with no thermal motion, so the temperature enters only by the Fermi function. Spin–orbit coupling, localisation beyond the cell, and a real sample's impurities, voids and surfaces are left out.", "known_error": "It narrowly missed our bar on 93 measured amorphous metals with under 40% of Mn, Fe and Co. It was about 10% low on average, and the root-mean-square error of the logarithm was 26% (32% among films), against 53% for one constant. By a split made afterwards, the 71 that are based on transition metals give 21% against 28%, with 83% of clearly different pairs in the right order, where our bar is 85%. All ten that measure over 300 µΩ cm came out at 0.4 to 0.7 of that. Only one of the 93 held nitrogen, and none was a boride or phosphide of an early transition metal.", "numerical_tests": "In tests on other cells, a 4×4×4 mesh moved seven resistivities by −2 to +7%. In PBEsol, 200 atoms moved three glasses' by about 1%, and raised a better conductor's by 19%. Our own sum on VASP's matrix elements agreed within 3% in three cells, in r²SCAN and PBEsol.", "cautions": ["Some of these results are doubtful; see the notes after them."], "at_300_k_microohm_cm": 179.0, "its_standard_error_over_the_cells": 5.0, "by_cell_microohm_cm": {"1": 182.0, "2": 177.0, "3": 163.0, "4": 172.0, "5": 191.0, "6": 196.0}, "at_other_broadenings_microohm_cm": {"0.05 eV": 182.0, "0.2 eV": 175.0, "0.4 eV": 168.0}, "notes_on_the_results": {"cautions": ["In cell 5, the program found no broadening at which the conductivity is level at 300 K.", "Among the checked alloys that were calculated at 100 to 200 µΩ cm, one constant did as well as this method (22%), so a small difference from another such alloy may not be real."]}}, "thermal_conductivity": {"method": "The electrons' part is from the same Kubo–Greenwood sums, in r²SCAN without spin, by our plane-wave PAW DFT code. The vibrations' part is by the harmonic theory of Allen and Feldman, in r²SCAN without spin, by our plane-wave PAW DFT code. That relaxed the atoms of cells 1 and 2 again, and found the force constants by perturbation theory, at 500 eV and Γ with the levels smeared by 0.2 eV. They were interpolated to 4×4×4 wavevectors, and the theory's delta function was given a standard deviation of 0.5 meV. The structure is frozen at every temperature. Anharmonicity and the long free paths of sound waves are left out.", "known_error": "It failed our check on 17 totals from laboratories, with a root-mean-square error of the logarithm of 44%, against 42% for a guess from one resistivity for all. Without one paper's three Fe–Sn films, whose values are indirect, those are 27 and 39%. By a split made afterwards, the seven non-magnetic ones, all bulk glasses of Zr or Pd, give 9 and 15%, but are too few to judge by. The electrons' part has the resistivity's error. In five non-magnetic glasses the vibrations' part was 0.4 to 0.8 of what the measured total leaves after the Wiedemann–Franz law. Only room temperature was compared.", "total_at_300_k_w_per_m_k": 4.64, "electrons_part_at_300_k_w_per_m_k": 4.11, "their_lorenz_number_v2_per_k2": 2.46e-08, "vibrations_part_at_300_k_w_per_m_k": 0.53, "total_by_temperature_w_per_m_k": {"100 K": 1.8, "150 K": 2.53, "200 K": 3.24, "250 K": 3.94, "300 K": 4.64, "400 K": 6.05, "500 K": 7.48, "600 K": 8.91}}, "thermopower": {"method": "The same Kubo–Greenwood sums, in r²SCAN without spin, by our plane-wave PAW DFT code.", "known_error": "It isn't converged in the mesh or the broadening, and halving or doubling that flipped its sign in about a third of 270 alloys. In three papers' nine glasses, eight of them based on Ca or Ga, its sign was right, and its root-mean-square error was 4 µV/K, against 6 for guessing zero. It didn't follow their changes with composition.", "at_300_k_microvolt_per_k": 1.3, "its_standard_error_over_the_cells": 0.5, "at_other_broadenings_microvolt_per_k": {"0.05 eV": 1.7, "0.2 eV": 1.3}}, "density_of_states": {"method": "Our sums over the same levels, in r²SCAN without spin, by our plane-wave PAW DFT code, each broadened by exp(−x²/s²) with s = 0.15 eV, and counting both spins.", "known_error": "It wasn't checked against measurements. A measured Sommerfeld coefficient is larger than the bare one, by the electrons' coupling to vibrations and spins.", "at_the_fermi_level_per_ev_and_atom": 0.93, "bare_sommerfeld_coefficient_mj_per_k2_and_mole_of_atoms": 2.2, "by_depth_below_the_fermi_level_per_ev_and_atom": {"0.5 eV": 1.12, "1 eV": 1.17, "1.5 eV": 1.03, "2 eV": 0.84, "2.5 eV": 0.67, "3 eV": 0.58, "3.5 eV": 0.5, "4 eV": 0.47, "4.5 eV": 0.31, "5 eV": 0.0, "5.5 eV": 0.0, "6 eV": 0.0, "6.5 eV": 0.0, "7 eV": 0.03, "7.5 eV": 0.05, "8 eV": 0.45}}, "thermodynamics": {"method": "Our harmonic sums over the modes of cells 1 and 2, in r²SCAN without spin, by our plane-wave PAW DFT code, at constant volume and with no part for electrons or spins.", "known_error": "They weren't checked against measurements. They leave out anharmonicity, expansion, the glass transition and the configurational entropy.", "heat_capacity_j_per_g_k": {"100 K": 0.203, "150 K": 0.254, "200 K": 0.278, "250 K": 0.292, "300 K": 0.3, "400 K": 0.308, "500 K": 0.312, "600 K": 0.315}, "vibrational_entropy_at_300_k_j_per_k_and_mole_of_atoms": 34.4, "zero_point_energy_mev_per_atom": 31.4}, "run_times": ["r²SCAN ground state and Kubo–Greenwood sums in our DFT code, 6 runs (100 atoms): 281 to 317 s each on 16 vCPUs (AMD EPYC).", "r²SCAN relaxation, perturbation theory and Allen–Feldman sums in our DFT code, 2 runs (100 atoms): 2,953 to 3,160 s each on 16 vCPUs (AMD EPYC)."]}